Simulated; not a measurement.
{"formula": "C9H12CuN4O4", "space_group": "P-1", "property": "refractive index and optical absorption", "method": {"name": "r²SCAN+rVV10 by independent particles, moved to HSE06's gap, without excitons, local fields, phonons or spin–orbit coupling", "program": "dft", "known_error": "We have no test on magnets, and in our tests on 54 other crystals with direct gaps over 1.2 eV, it missed the refractive index measured below the gap by 3% on average."}, "notes": ["The onsets share the error of HSE06's gap. In our tests on nine magnetic oxides of copper, HSE06's gap was always wider than the measured one, by 1.4 eV on average.", "Coordinates of k are in the reciprocal axes of the conventional cell.", "The remaining notes are on the crystal's structure and ground state.", "r²SCAN binds monovalent Cu in oxides too weakly against divalent Cu and the metal, by about 0.1 eV for each Cu atom in our test against measurement. So it makes Cu₂O unstable against CuO and Cu, though the real one is stable.", "Without a U, the gap in r²SCAN+rVV10 of a compound with moments on an open d shell can be several times too narrow.", "r²SCAN+rVV10 can choose the wrong magnetic order, or give one to a crystal that really has none."], "caution": "Some of these results are doubtful; see the notes after them.", "values": {"refractive_index_at_long_wavelengths": 1.7, "electronic_permittivity": 2.89, "refractive_index_at_589_nm": 1.73, "refractive_index_at_589_nm_by_polarisation": {"at 18° from a": 1.53, "at 46° from b": 1.78, "at 30° from c": 1.87}, "birefringence_at_long_wavelengths": 0.299, "birefringence_at_589_nm": 0.335, "abbe_number": 31, "onset_of_direct_absorption_at_1_per_μm_eV": 3.95, "onset_above_band_gap_eV": 0.0, "onset_of_direct_absorption_at_10_per_μm_eV": 3.95, "direct_absorption_at_589_nm_per_μm": 0, "efficiency_of_an_ideal_solar_cell_0.5_μm_thick_by_direct_absorption_percent": 0.0}, "structure": {"cell": {"a": 6.674, "b": 7.574, "c": 11.668, "alpha": 72.95, "beta": 86.91, "gamma": 77.16}, "sites": [["Cu", "2i", 0.0744, 0.4453, 0.3424], ["C", "2i", 0.0938, 0.1404, 0.7008], ["C", "2i", 0.1796, 0.1124, 0.5311], ["C", "2i", 0.2268, 0.742, 0.9879], ["C", "2i", 0.2534, 0.6175, 0.1158], ["C", "2i", 0.256, 0.0518, 0.4273], ["C", "2i", 0.2895, 0.1563, 0.2216], ["C", "2i", 0.3498, 0.8672, 0.431], ["C", "2i", 0.3857, 0.9757, 0.218], ["C", "2i", 0.4164, 0.8295, 0.3242], ["O", "2i", 0.0896, 0.5809, 0.1713], ["O", "2i", 0.2268, 0.6234, 0.6935], ["O", "2i", 0.2795, 0.2448, 0.9491], ["O", "2i", 0.4282, 0.5582, 0.1624], ["N", "2i", 0.045, 0.3144, 0.6246], ["N", "2i", 0.1008, 0.2959, 0.515], ["N", "2i", 0.1775, 0.0094, 0.6462], ["N", "2i", 0.2276, 0.1943, 0.3241], ["H", "2i", 0.069, 0.1125, 0.7958], ["H", "2i", 0.077, 0.7519, 0.9508], ["H", "2i", 0.1535, 0.3174, 0.905], ["H", "2i", 0.2128, 0.7583, 0.6878], ["H", "2i", 0.243, 0.8837, 0.9861], ["H", "2i", 0.2605, 0.2714, 0.1397], ["H", "2i", 0.3489, 0.6876, 0.9332], ["H", "2i", 0.347, 0.5573, 0.7444], ["H", "2i", 0.3662, 0.7571, 0.5158], ["H", "2i", 0.3831, 0.3178, 0.9148], ["H", "2i", 0.4374, 0.9536, 0.1328], ["H", "2i", 0.4908, 0.6872, 0.3239]], "relaxed_in": "r²SCAN+rVV10", "starting_structure": "a measured one from the Crystallography Open Database"}, "ground_state": {"method": "r²SCAN+rVV10", "program": "dft", "energy_above_hull_meV_per_atom": 188, "magnetic_order": "antiferromagnetic"}, "notes_on_the_results": {"notes": ["Every transition is moved up by 2.00 eV, which makes the least direct gap 3.95 eV, as in HSE06. That is also its band gap.", "The transition across r²SCAN+rVV10's least direct gap, at the zone-boundary point k = (0, 0, 0.5), is weak: its Kane energy 2|p|²/m is 0.03 eV, as a mean over polarisations. The first transition at that point whose mean Kane energy is 1 eV or more lies 1.84 eV higher. But absorption is strong just above that gap, so the transition across the least direct gap doesn't describe the edge.", "Some polarisation reaches 1 per μm at 3.95 eV, but from 4.33 to 4.78 eV none does, and only at 5.26 eV do they all. The first polarisation lies at 18° from c and the last at 39° from a, 88° apart. In between, the strongest absorption falls back to 0.00 per μm, at 4.10 eV.", "Up to 11 eV, the mean ε₂, smoothed by 0.1 eV, has 5 peaks, of which the lowest in energy and the most prominent are 3.0 at 5.5 eV, 2.4 at 6.6 eV, 2.2 at 7.5 eV and 1.5 at 9.9 eV.", "The shift exceeds the gap that it corrects, so the strength of the absorption near the edge is uncertain. Where that absorption is strong, the index is uncertain too, even at long wavelengths. In a magnet one shift for all transitions is crude, and those within an ion's own shell, which colour many such crystals, are missing. Local fields, which are strong in a molecule or a molecular ion, would lower the index most along its bonds, and can halve the birefringence, though they hardly changed a carbonate's.", "A weaker band lies below the main absorption, and the onset at 1 per μm may be either's."]}, "run_times": {"this_property": ["HSE06 single point with band energies (60 atoms, 18 k-points, bands at 6 k-points, spin-polarised): 2.2 min on 32 vCPUs (Intel Xeon).", "r²SCAN+rVV10 single point with independent-particle optics (60 atoms, 90 k-points, 249 bands, k·p interpolation between the k-points, spin-polarised): 3.6 min on 16 vCPUs (AMD EPYC).", "r²SCAN+rVV10 single point with independent-particle optics (60 atoms, 90 k-points, 1 k-point for the optics, 77 empty bands, spin-polarised): 3.2 min on 16 vCPUs (AMD EPYC).", "Together these used 3.0 vCPU-hours."]}}